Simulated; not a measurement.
{"formula": "CuMoSbO6", "space_group": "P4_2nm", "property": "magnetic ordering temperature, exchange couplings and magnons", "method": {"name": "r²SCAN linear response, with a classical Monte Carlo", "program": "The DFT code and UppASD 6.0.2"}, "notes": ["These values belong to the calculated collinear order, which may well not be the real one, and another order would have others.", "The spins are turned slightly, with all the electrons free to relax, and the energy is mapped on E = −Σ J e·e over pairs of unit vectors, so a positive J favours parallel spins.", "The response leaves out the U with which the crystal was relaxed.", "The model leaves out anisotropy, which can hold a collinear order against a small gain.", "The Curie–Weiss temperature is much rougher than an ordering temperature, and can have the wrong sign where couplings compete.", "A coupling's neighbours are the number of such pairs that an atom of its first site has, on average.", "With the same couplings, quantum spins S would have mean-field and Curie–Weiss temperatures (S + 1)/S times as large as these classical ones.", "The values leave out spin–orbit coupling.", "The remaining notes are on the crystal's structure and ground state.", "r²SCAN binds monovalent Cu in oxides too weakly against divalent Cu and the metal, by about 0.1 eV for each Cu atom in our test against measurement. So it makes Cu₂O unstable against CuO and Cu, though the real one is stable.", "The gap in r²SCAN+U may be too narrow, but a U on Mo or W can also open a gap in a crystal that is really a metal.", "r²SCAN+U can choose the wrong magnetic order, or give one to a crystal that really has none."], "caution": "Some of these results are doubtful; see the notes after them.", "structure": {"cell": {"a": 4.576, "c": 9.474}, "sites": [["Cu", "2a", 0, 0, 0], ["Mo", "2a", 0, 0, 0.3344], ["Sb", "2a", 0, 0, 0.6651], ["O", "4c", 0.1948, 0.1948, 0.4983], ["O", "4c", 0.1998, 0.1998, 0.1727], ["O", "4c", 0.2066, 0.2066, 0.8227]], "relaxed_in": "r²SCAN+U (U = 2.7 eV on Mo)", "starting_structure": "a calculated one from the Alexandria database"}, "values": {"curie_temperature_K": null, "mean_field_temperature_K": null, "curie_weiss_temperature_K": -329, "model_keeps_the_order": false, "magnon_bandwidth_meV": null, "mean_spins_with_what_they_induce_μB": {"Cu": 0.78, "Mo": 0.78}, "chief_couplings": [{"pair": "Cu–Mo", "distance_Å": 3.17, "neighbours": 1, "spins": "opposed", "J_meV": -39.9}, {"pair": "Cu–Mo", "distance_Å": 3.6, "neighbours": 2, "spins": "opposed", "J_meV": -17.2}, {"pair": "Cu–Mo", "distance_Å": 3.6, "neighbours": 2, "spins": "opposed", "J_meV": -3.6}, {"pair": "Cu–Cu", "distance_Å": 4.58, "neighbours": 4, "spins": "parallel", "J_meV": -0.44}, {"pair": "Cu–Cu", "distance_Å": 5.74, "neighbours": 4, "spins": "parallel", "J_meV": 1.2}, {"pair": "Cu–Cu", "distance_Å": 5.74, "neighbours": 4, "spins": "parallel", "J_meV": -0.6}, {"pair": "Mo–Mo", "distance_Å": 4.58, "neighbours": 4, "spins": "parallel", "J_meV": -0.5}, {"pair": "Mo–Mo", "distance_Å": 5.74, "neighbours": 4, "spins": "parallel", "J_meV": -2.5}, {"pair": "Mo–Mo", "distance_Å": 5.74, "neighbours": 4, "spins": "parallel", "J_meV": 1.8}]}, "ground_state": {"method": "r²SCAN+U", "program": "dft", "energy_above_hull_meV_per_atom": 13, "magnetic_order": "ferrimagnetic"}, "notes_on_the_results": {"notes": ["In this calculation it is an insulator.", "All of one atom's couplings add up to: Cu +83.5, Mo +75.5 meV. In such a sum each counts as positive where it favours this order. The model fades them out between 7 and 14 Å, and each sum is of the faded ones, though the chief couplings are given whole. In the model, parallel spins lie 82 meV per spin above this order, with the structure held.", "Cooled in UppASD, the model ends in another collinear order, 0.77 meV per spin below this order. That gain is 1.9% of the cooled state's energy. In that state the Cu–Mo pairs at 3.60 Å that are opposed in this order have a mean cosine of 0.00, and the Mo–Mo pairs at 5.74 Å that are parallel in this order have a mean cosine of 0.00.", "In a classical Monte Carlo (UppASD) the cooled state orders at 165 K, against 314 K in mean field. Since that state isn't the collinear order that was calculated, neither of its temperatures is given as a value. Couplings from small turns may not hold so far from the calculated order, so they suggest only that turning some spins would lower it.", "The response is on a k-mesh of 128 points, with a smearing of 0.05 eV.", "On Cu, r²SCAN's magnons are probably too high, as Sr₂CuO₂Cl₂'s are by nearly half."]}, "run_times": {"this_property": ["r²SCAN single point (18 atoms, 72 k-points, spin-polarised, light settings): 34 s on 4 vCPUs (AMD EPYC).", "r²SCAN single point with exchange couplings (18 atoms, 128 k-points, spin-polarised): 1.9 min on 16 vCPUs (Intel Xeon).", "UppASD, classical Heisenberg Monte Carlo temperature scan with the model's ground state (4 spins and 458 couplings per cell, supercells of some thousands of spins): 2.3 min on 2 vCPUs (AMD EPYC).", "Together these used 37 vCPU-minutes."]}}